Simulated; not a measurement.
{"series": "recombinative desorption, as the face changes (reaction: SiH₃* + H* → SiH₄(g); crystal: AlN; cover of the other sites: H)", "what_changes": "the face", "about": "These values are gathered from the members' own records, and the series may have further members that aren't given here. A pair of members is compared in the methods that have both. The methods disagree on it if two put it in opposite orders, each by more than any stated margin, and it's otherwise too close to tell if one is within that margin. Signs are counted likewise. A percentage is null where the mean size is within the margin. Agreement between methods doesn't show that they're right.", "quantities": [{"quantity": "the reaction energy, in eV", "methods_and_checks": ["Plane-wave PAW DFT on slabs in the DFT code, with no zero-point terms. A learned potential proposed the structures, r²SCAN+rVV10 converged them, and any other method is a single point on those. This sort of step missed our check against measurements. Against 6 measured barriers to the desorption of H₂ from Si, Ge and diamond, and of HCl and HBr from Ge, with zero-point terms added and the lowest of our mechanisms for each, r²SCAN+rVV10 was off by 0.33 eV on average (15% of their mean size), and too high in 4. On the same structures the error was 0.34 eV (15%) in HSE06-D3(BJ), 0.43 eV (19%) in rev-vdW-DF2, 0.49 eV (21%) in RPBE. Of 8 differences over 0.3 eV between those cases, r²SCAN+rVV10 had the right sign in 8, and was off by 0.63 eV (39%) on average. Most of the references rest on desorption peaks with an assumed prefactor, and are uncertain by about 15%. The largest misses, on diamond, are each for one mechanism. RPBE has no dispersion term, so can put a state that dispersion binds, as it does a large adsorbed molecule, far too high. The methods' agreement is therefore also counted without it."], "members": [{"member": "(0001), at two neighbouring top atoms (Al–SiH₃ and Al–H), with one top atom in four uncovered", "r²SCAN+rVV10": 3.03, "HSE06-D3(BJ)": 3.37, "rev-vdW-DF2": 2.85, "RPBE": 2.24, "ωB97M-V": 3.38}, {"member": "(0001)-2×2 with N adatoms, at an adatom and the nearest rest atom (N–SiH₃ and Al–H)", "r²SCAN+rVV10": 3.46, "HSE06-D3(BJ)": 3.6, "rev-vdW-DF2": 3.25, "RPBE": 2.78, "ωB97M-V": 3.57}], "agreement": {"margin": 0.03, "all methods but RPBE": {"on_each_member's_sign": {"agree": 2, "disagree": 0}, "on_each_pair's_order": {"agree": 1, "disagree": 0}}, "all methods": {"on_each_member's_sign": {"agree": 2, "disagree": 0}, "on_each_pair's_order": {"agree": 1, "disagree": 0}}, "HSE06-D3(BJ) against r²SCAN+rVV10": {"on_each_member's_sign": {"agree": 2, "disagree": 0}, "on_each_pair's_order": {"agree": 1, "disagree": 0}, "mean_difference": 0.24, "mean_absolute_difference_as_percent_of_the_mean_size": 7.4, "mean_absolute_difference_in_changes_between_members_as_percent_of_their_mean_size": 46.5}, "rev-vdW-DF2 against r²SCAN+rVV10": {"on_each_member's_sign": {"agree": 2, "disagree": 0}, "on_each_pair's_order": {"agree": 1, "disagree": 0}, "mean_difference": -0.195, "mean_absolute_difference_as_percent_of_the_mean_size": 6.0, "mean_absolute_difference_in_changes_between_members_as_percent_of_their_mean_size": 7.0}, "ωB97M-V against r²SCAN+rVV10": {"on_each_member's_sign": {"agree": 2, "disagree": 0}, "on_each_pair's_order": {"agree": 1, "disagree": 0}, "mean_difference": 0.23, "mean_absolute_difference_as_percent_of_the_mean_size": 7.1, "mean_absolute_difference_in_changes_between_members_as_percent_of_their_mean_size": 55.8}, "RPBE against r²SCAN+rVV10": {"on_each_member's_sign": {"agree": 2, "disagree": 0}, "on_each_pair's_order": {"agree": 1, "disagree": 0}, "mean_difference": -0.735, "mean_absolute_difference_as_percent_of_the_mean_size": 22.7, "mean_absolute_difference_in_changes_between_members_as_percent_of_their_mean_size": 25.6}}}]}